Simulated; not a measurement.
{"material": "amorphous Si₆₅Ba₂₆Al₉ oxynitride with 65% N", "family": "silicate glasses and oxynitrides", "design": {"base": "Si", "second": "Al", "second_percent": 9, "third": "Ba", "third_percent": 26, "fourth": null, "fourth_percent": 0, "nitrogen": 65}, "nominal_atomic_percent": {"Al": 3.95, "Ba": 11.41, "N": 36.48, "O": 19.64, "Si": 28.52}, "method": "One cell of this glass, which learned potentials quenched from the melt and DFT then relaxed. One cell's values scatter about the glass's. Springs kept the hot anions from pairing. So fast a quench leaves more disorder than a real glass has, and the composition may really crystallise or unmix. VASP then calculated the cells in r²SCAN+rVV10 at one k-point, without spin. A cell counts as relaxed if no force is over 0.15 eV/Å. A learned potential proposes how the ions follow a strain or a field, and directions in which it slides are pinned. That can leave one cell's modulus a fifth too high. The moduli are Voigt's averages, an upper bound. Neighbours are counted within 1.32 times the cation's usual distance to its three nearest anions, and their means are over the cations. The mean bond length averages each kind of bond's median. The formation energy is from the elements' crystals and molecules, whose runs had their own cutoff and k-meshes, with no correction. The electrons' responses are plain r²SCAN's. The spectrum is of independent electrons on a finer mesh, with the empty bands raised by HSE06's shift. Tauc's line is fitted where α is 30,000 to 200,000 per cm, and no gap is given where it ends well below the cells' lowest transitions. The index is at 633 nm, from ε∞ in a finite field, with that spectrum's dispersion.", "check_against_measurements": {"summary": "Against measurements on dense films and bulk glasses of oxides and oxynitrides, this method's mean error, and its root-mean-square error in a change, were: density 1% low and 5% (45 cases); Young's modulus 18% low and 21% (29 cases); index 1% high and 3% (34 cases); dielectric constant κ 3% low and 37% (76 cases); Tauc gap 13% low and 23% (31 cases, and 1 with no value). Over amorphous materials of all sorts, they were 1% high and 2% for 50 bond lengths, and 1% high and 13% for 53 coordination numbers. No formation energy or thermal conductivity was compared.", "properties": {"density": {"bar": "met", "least_change_taken_as_resolved": "12%"}, "Young's modulus": {"bar": "missed, with an error in a change of 21% (23% among films), against a bar of 11% and 64% for predicting no change", "least_change_taken_as_resolved": "26%"}, "refractive index": {"bar": "missed, with an error in a change of 4.1% among films, against a bar of 3.5% and 19% for predicting no change", "least_change_taken_as_resolved": "7%"}, "dielectric constant κ": {"bar": "missed, with an error in a change of 37% (45% among films), against a bar of 15% and 90% for predicting no change", "least_change_taken_as_resolved": "57%"}, "Tauc gap": {"bar": "missed, with an error in a change of 23%, against a bar of 9% and 39% for predicting no change", "least_change_taken_as_resolved": "26%"}, "mean bond length": {"bar": "missed, with an error in a change of 2.7% among films, against a bar of 2% and 22% for predicting no change", "least_change_taken_as_resolved": "4%"}, "mean coordination number": {"bar": "missed, with an error in a change of 13% (15% among films), against a bar of 10% and 69% for predicting no change", "least_change_taken_as_resolved": "17%"}}}, "atoms_in_the_cell": {"Al": 4, "Ba": 11, "N": 36, "O": 19, "Si": 28}, "density_g_per_cm3": 3.651, "youngs_modulus_gpa": 84.974, "mean_coordination": 4.767, "mean_bond_length_angstrom": 2.184, "formation_energy_ev_per_atom": -1.836, "static_dielectric_constant": 10.232, "refractive_index": 1.878, "tauc_gap_ev": 3.851, "bulk_modulus_gpa": 70.168, "shear_modulus_gpa": 32.729, "electronic_dielectric_constant": 3.417, "hse06_gap_between_levels_at_gamma_ev": 3.304, "failures": [], "structure_from_the_learned_potential": {"cubic_cell_side_angstrom": 11.368, "positions_angstrom": {"Al": [[3.741, 1.191, 0.577], [4.646, 8.551, 3.944], [8.741, 6.028, 9.484], [8.586, 9.289, 7.014]], "Ba": [[0.426, 4.012, 9.055], [10.869, 9.823, 3.501], [8.332, 3.699, 6.954], [3.913, 9.203, 0.625], [2.989, 7.073, 8.359], [9.229, 3.484, 0.704], [11.289, 5.504, 3.037], [2.467, 0.268, 8.784], [6.633, 0.19, 9.479], [2.67, 2.438, 3.358], [6.951, 1.41, 3.259]], "N": [[6.721, 5.912, 4.52], [11.347, 5.755, 0.136], [4.036, 3.032, 0.904], [2.449, 4.975, 10.455], [9.893, 5.735, 8.19], [4.772, 1.913, 7.049], [4.695, 0.906, 4.517], [9.87, 1.716, 8.314], [10.279, 7.814, 1.837], [3.249, 9.888, 3.734], [8.952, 0.983, 11.076], [5.877, 9.859, 3.412], [8.424, 8.304, 3.937], [6.131, 4.448, 2.552], [5.379, 4.686, 10.96], [1.388, 8.997, 5.785], [1.556, 10.283, 11.003], [1.93, 7.05, 3.935], [7.332, 8.112, 1.781], [0.439, 6.254, 6.241], [7.104, 8.342, 6.27], [10.099, 1.745, 5.589], [3.586, 2.863, 9.463], [5.71, 10.749, 6.927], [1.36, 9.099, 8.496], [10.277, 8.502, 6.926], [4.248, 8.547, 5.787], [8.17, 8.804, 8.778], [10.799, 8.346, 10.372], [8.449, 3.459, 4.127], [8.543, 9.72, 11.238], [4.574, 7.08, 2.874], [2.096, 7.639, 10.788], [8.754, 5.673, 2.547], [8.429, 10.776, 2.379], [8.709, 6.924, 11.053]], "O": [[2.319, 5.863, 1.625], [10.138, 10.649, 9.286], [3.106, 11.092, 6.264], [6.862, 6.345, 8.997], [6.821, 2.585, 0.873], [5.821, 4.086, 8.327], [0.193, 1.26, 10.428], [3.777, 4.954, 3.757], [7.981, 4.384, 9.859], [9.02, 6.392, 5.776], [1.948, 1.146, 1.014], [4.398, 0.359, 1.991], [8.804, 10.998, 6.723], [4.361, 0.207, 10.654], [6.308, 8.296, 10.648], [5.367, 8.435, 8.267], [10.822, 11.191, 1.194], [0.045, 11.055, 6.924], [11.032, 2.875, 3.173]], "Si": [[10.384, 7.184, 0.231], [5.667, 3.675, 1.042], [3.707, 3.949, 10.785], [0.801, 0.225, 0.279], [7.662, 4.813, 3.433], [5.331, 5.652, 3.486], [1.674, 6.118, 0.047], [9.12, 11.05, 0.831], [10.037, 0.872, 9.772], [1.282, 7.352, 5.371], [6.704, 8.017, 9.076], [10.039, 0.688, 6.916], [7.716, 8.242, 0.187], [2.947, 9.685, 5.424], [4.539, 10.998, 3.436], [5.617, 9.104, 6.684], [6.43, 4.834, 9.682], [4.7, 0.488, 6.164], [4.646, 2.922, 8.253], [9.91, 2.651, 4.28], [8.767, 7.348, 2.462], [7.741, 7.254, 5.144], [3.048, 6.299, 3.007], [0.35, 9.428, 7.19], [7.452, 9.446, 2.893], [1.065, 8.88, 10.187], [9.471, 9.287, 9.867], [10.28, 6.749, 6.897]]}}, "structure_relaxed_by_dft": {"cubic_cell_side_angstrom": 11.348, "positions_angstrom": {"Al": [[3.738, 1.193, 0.567], [4.636, 8.545, 3.943], [8.751, 6.002, 9.479], [8.566, 9.28, 6.988]], "Ba": [[0.455, 3.963, 9.017], [10.849, 9.812, 3.528], [8.33, 3.726, 6.928], [3.907, 9.177, 0.625], [2.986, 6.997, 8.344], [9.251, 3.492, 0.685], [11.278, 5.456, 3.013], [2.46, 0.283, 8.769], [6.657, 0.207, 9.502], [2.68, 2.452, 3.327], [6.911, 1.414, 3.165]], "N": [[6.705, 5.888, 4.527], [11.319, 5.743, 0.153], [4.034, 3.033, 0.877], [2.434, 4.972, 10.427], [9.905, 5.706, 8.184], [4.775, 1.934, 7.003], [4.696, 0.914, 4.509], [9.843, 1.719, 8.309], [10.268, 7.797, 1.855], [3.235, 9.876, 3.725], [8.941, 0.978, 11.081], [5.862, 9.849, 3.405], [8.414, 8.284, 3.955], [6.108, 4.448, 2.537], [5.359, 4.714, 10.923], [1.375, 8.988, 5.77], [1.555, 10.271, 10.979], [1.887, 7.05, 3.9], [7.321, 8.093, 1.797], [0.452, 6.227, 6.222], [7.077, 8.312, 6.276], [10.131, 1.758, 5.592], [3.561, 2.871, 9.419], [5.691, 10.72, 6.935], [1.37, 9.071, 8.481], [10.261, 8.481, 6.911], [4.222, 8.518, 5.781], [8.141, 8.826, 8.758], [10.771, 8.339, 10.362], [8.413, 3.415, 4.114], [8.519, 9.695, 11.234], [4.561, 7.077, 2.872], [2.081, 7.624, 10.777], [8.747, 5.653, 2.567], [8.423, 10.752, 2.394], [8.692, 6.901, 11.046]], "O": [[2.323, 5.831, 1.623], [10.116, 10.641, 9.282], [3.103, 11.079, 6.256], [6.874, 6.345, 8.97], [6.822, 2.616, 0.813], [5.806, 4.098, 8.302], [0.193, 1.276, 10.422], [3.768, 4.96, 3.79], [7.968, 4.36, 9.817], [9.008, 6.356, 5.782], [1.95, 1.159, 1.017], [4.391, 0.383, 1.989], [8.801, 10.984, 6.674], [4.356, 0.195, 10.629], [6.29, 8.263, 10.632], [5.328, 8.401, 8.262], [10.817, 11.158, 1.21], [0.057, 11.042, 6.928], [10.983, 2.823, 3.118]], "Si": [[10.367, 7.178, 0.247], [5.654, 3.693, 1.015], [3.698, 3.952, 10.747], [0.805, 0.231, 0.286], [7.642, 4.789, 3.433], [5.322, 5.65, 3.482], [1.665, 6.104, 0.05], [9.114, 11.019, 0.846], [10.016, 0.88, 9.771], [1.275, 7.347, 5.353], [6.69, 8.016, 9.051], [10.032, 0.693, 6.913], [7.694, 8.214, 0.202], [2.934, 9.67, 5.417], [4.52, 10.987, 3.434], [5.586, 9.076, 6.681], [6.422, 4.846, 9.651], [4.7, 0.489, 6.156], [4.628, 2.938, 8.209], [9.883, 2.616, 4.257], [8.758, 7.327, 2.484], [7.727, 7.228, 5.155], [3.035, 6.302, 3.007], [0.354, 9.406, 7.183], [7.441, 9.424, 2.91], [1.061, 8.865, 10.166], [9.44, 9.276, 9.853], [10.276, 6.728, 6.887]]}}, "run_times": ["melt and quench on the learned potential PET-MAD-S 1.6 (with VASP's single points, to correct its pressure), 6 runs (98 to 105 atoms): 4,710 to 6,778 s each on 4 vCPUs (AMD EPYC).", "r²SCAN+rVV10 relaxation in VASP, 6 runs (98 to 105 atoms): 223 to 1,024 s each on 16 vCPUs (AMD EPYC, Intel Xeon).", "r²SCAN response to a field in VASP, 4 runs (98 to 100 atoms): 582 to 1,637 s each on 16 vCPUs (AMD EPYC, Intel Xeon).", "r²SCAN+rVV10 force constants in VASP, 4 runs (98 to 100 atoms): 335 to 1,420 s each on 16 vCPUs (AMD EPYC, Intel Xeon).", "r²SCAN+rVV10 elastic constants in VASP, 6 runs (98 to 105 atoms): 511 to 1,037 s each on 16 vCPUs (AMD EPYC, Intel Xeon).", "HSE06 levels in VASP, 4 runs (98 to 100 atoms): 147 to 226 s each on 16 vCPUs (AMD EPYC, Intel Xeon).", "r²SCAN optical spectrum in VASP, 4 runs (98 to 100 atoms): 392 to 552 s each on 16 vCPUs (AMD EPYC, Intel Xeon)."]}